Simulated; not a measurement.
{"formula": "CaZnF4", "space_group": "I4_1/a", "property": "point defect", "of": {"defect": "La on Ca's site"}, "method": {"name": "HSE06 supercell at one k-point, with the atoms held where r²SCAN left them after a search in PBEsol, and corrected for its size", "program": "VASP 6.6.1, with our DFT code for the band gap and the permittivities, and pydefect 0.10.1 for the correction", "known_error": "Twenty donors' levels were 0.13 eV from measured ones on average, but the eight deeper than 0.1 eV were 0.3 off and the worst 1.2."}, "notes": ["Charges from +1 to −1 were calculated, in a supercell of 60 atoms whose images lie 10.0 Å apart. There, at one mean-value k-point, away from Γ, VASP relaxed eleven defect structures with PBEsol, and then, with r²SCAN, the best at each charge that the defect held. A relaxation stops, often at its first step in the second functional, once it is predicted to gain under 4 meV more in the first or 8 meV in the second, and that gain is counted. One that runs out of steps may have up to 50 meV left. The size correction (after Kumagai and Oba) uses a static permittivity of 10.9 to 13.0 by axis.", "VASP then ran HSE06 on four of the defect's structures and on the perfect cell, with the atoms held. Those are the states that were stable in r²SCAN or might become so, with any other spin that lay lowest in PBEsol but that neither of the two could hold, and the hybrid hasn't tested any other charge. The valence-band top is the perfect cell's highest level, moved by r²SCAN's step from its k-point to the true top, and the gap of 7.8 eV is HSE06's by our DFT code.", "This La has its usual valence at a charge of +1, so at −1 the last electrons may be trapped on the host's atoms beside it. Only the nearest neighbours are listed, so longer bonds may be left out.", "The remaining notes are on the crystal's structure and ground state.", "The gap of a halide in r²SCAN is typically 25 to 35% too narrow, by our tests."], "caution": "Some of these results are doubtful; see the notes after them.", "structure": {"origin_choice": 2, "cell": {"a": 5.256, "c": 10.988}, "sites": [["Ca", "4a", 0, 0.25, 0.125], ["Zn", "4b", 0, 0.25, 0.625], ["F", "16f", 0.1795, 0.0095, 0.2857]], "relaxed_in": "r²SCAN", "starting_structure": "a measured one from the Crystallography Open Database"}, "values": {"host_band_gap_eV": 7.75, "stable_charges": null, "transition_levels": [{"charges": "+1/-1", "above_valence_band_eV": null, "below_conduction_band_eV": null}]}, "ground_state": {"method": "r²SCAN", "program": "our DFT code", "energy_above_hull_meV_per_atom": 13, "magnetic_order": "none"}, "notes_on_the_results": {"notes": ["The study in r²SCAN has these doubts. At a charge of −1, but for the move of the conduction-band bottom to HSE06's, electrons are bound hardly more deeply than in the perfect crystal, if at all, and may lie on the host. So that charge isn't counted. Whether a charge more negative than +1 is stable isn't known, since that turns on an energy that this method can't give. The hybrid ran only on its structures, so a level beside a charge of −1 isn't settled here either.", "As the Fermi level rises through the gap, the defect's charge seems to go from +1 to −1. (+1/−1) isn't settled: at a charge of 0, the study in r²SCAN, with self-interaction taken out, traps its electron, and the hybrid binds it less than that study does, and by under 0.6 eV if at all, on a structure from that study. Whatever that state's energy, the charges +1 and −1 cross 6.85 eV above the valence-band top and 0.90 eV below the conduction-band bottom, so the donor level is at least that deep. The charge of −1 may not be stable at all, since the state at a charge of 0 may lie lower.", "Counting from the valence-band top, the study from r²SCAN's energies, in the same gap, has (+1/−1) at 6.64 eV. Not all of that study's levels are settled.", "At a charge of +1, it has 8 F at 2.37 to 2.44 Å, where Ca had 8 F at 2.32 to 2.37 Å. At a charge of −1, it has 8 F at 2.37 to 2.44 Å, where Ca had 8 F at 2.32 to 2.37 Å, and one F atom has moved 1.4 Å off its site.", "Where La has a partly filled d or f shell, its levels are less sure, since its structures and spins come from semilocal functionals, and a hybrid too can misplace such a shell. At a charge of −1 the extra electrons spread widely from each of the search's usual starting structures that settled in PBEsol, whose conduction band lies too low. So four distorted starting structures were relaxed again at a k-point where that band lies 0.88 eV higher. The lowest structure that kept those electrons localised was relaxed in r²SCAN at the usual k-point, and kept them there too.", "These further numbers aren't settled. A state at a charge of 0 isn't counted, since a carrier is bound less than in r²SCAN with its self-interaction taken out. If it is counted, then by HSE06's own states, at +1, 0 and −1, (+1/0) lies 0.03 eV inside the conduction band.", "HSE06 often makes so wide a gap too narrow, by a few tenths of an eV or, in the widest, by over 2 eV, so levels may lie further from one edge or both than is given, and one just inside the true gap may be missed.", "The remaining notes are on the crystal's structure and ground state.", "Learned potentials relaxed some other structures of this formula and put them higher, and DFT didn't calculate them, so one may still be lower."]}, "run_times": {"this_property": ["Our DFT code, r²SCAN single point (12 atoms, 75 k-points): 7 s on 4 vCPUs (AMD EPYC).", "Our DFT code, HSE06 single point (12 atoms, 32 k-points): 13 s on 16 vCPUs (AMD EPYC).", "Our DFT code, r²SCAN single point with band energies (12 atoms, 128 k-points, bands at 4 k-points): 6 s on 4 vCPUs (AMD EPYC).", "Our DFT code, r²SCAN DFPT Γ-point phonons, permittivity and Born charges with their ground state (12 atoms, 75 k-points, further k-points of its own for the field's response): 14 s on 16 vCPUs (AMD EPYC).", "pydefect, finite-size charge corrections, 20 runs: 2 to 4 s each on 4 vCPUs (Intel Xeon), summing to 46 s.", "Its runs, timed or not, include those on the perfect crystal, and the semilocal search for the defect's structures."]}}